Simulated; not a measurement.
{"formula": "Sr2MgPd3Sb4", "space_group": "P-4m2", "property": "electric field gradients and quadrupole couplings", "method": {"name": "r²SCAN", "program": "our DFT code", "known_error": "In our tests on 74 crystals, 83 quadrupole couplings of various elements lay typically 10% from the measured ones, and within 25% four times in five, though small ones can be far off."}, "notes": ["The gradients are for atoms at rest. Vzz is the tensor's principal value of largest size. A coupling is the size of eQVzz/h, for the isotope's tabulated quadrupole moment Q (Stone, IAEA, INDC(NDS)-0833, 2021). A site's number counts its element's sites in the structure's order.", "Spin–orbit coupling is left out, which can move the gradients at and beside Sb. In our tests it moved some heavy elements' by next to nothing, and Bi's in Bi₂Se₃ by over half."], "caution": "Some of these results are doubtful; see the notes after them.", "structure": {"cell": {"a": 4.607, "c": 11.438}, "sites": [["Sr", "2g", 0, 0.5, 0.2554], ["Mg", "1a", 0, 0, 0], ["Pd", "1b", 0.5, 0.5, 0], ["Pd", "2g", 0, 0.5, 0.6245], ["Sb", "1c", 0.5, 0.5, 0.5], ["Sb", "1d", 0, 0, 0.5], ["Sb", "2g", 0, 0.5, 0.858]], "relaxed_in": "r²SCAN", "starting_structure": "a calculated one from the Alexandria database"}, "values": {"sites": {"Sr": {"Vzz_1e21_V_per_m2": 2.5, "asymmetry": 0.16, "isotope": "87Sr", "quadrupole_coupling_size_MHz": 18.4, "highest_NQR_line_MHz": 3.07}, "Mg": {"Vzz_1e21_V_per_m2": -0.27, "asymmetry": 0.0, "isotope": "25Mg", "quadrupole_coupling_size_MHz": 1.28, "highest_NQR_line_MHz": 0.384}, "Pd1": {"Vzz_1e21_V_per_m2": null}, "Pd2": {"Vzz_1e21_V_per_m2": -4.3, "asymmetry": 0.09, "isotope": "105Pd", "quadrupole_coupling_size_MHz": 68.6, "highest_NQR_line_MHz": 20.5}, "Sb1": {"Vzz_1e21_V_per_m2": -22.3, "asymmetry": 0.0, "Vzz_axis": "along c", "isotope": "121Sb", "quadrupole_coupling_size_MHz": 293, "highest_NQR_line_MHz": 87.9}, "Sb2": {"Vzz_1e21_V_per_m2": -24.0, "asymmetry": 0.0, "Vzz_axis": "along c", "isotope": "121Sb", "quadrupole_coupling_size_MHz": 315, "highest_NQR_line_MHz": 94.5}, "Sb3": {"Vzz_1e21_V_per_m2": -8.12, "asymmetry": 0.78, "Vzz_axis": "at right angles to c", "isotope": "121Sb", "quadrupole_coupling_size_MHz": 107, "highest_NQR_line_MHz": 29.3}}}, "ground_state": {"method": "r²SCAN", "program": "our DFT code", "energy_above_hull_meV_per_atom": 33, "magnetic_order": "none"}, "notes_on_the_results": {"notes": ["In 10²¹ V/m², Vzz comes out as −0.07 (asymmetry 0.00) at Pd1. That isn't given as a value, since it changes much with the k-points.", "By Löwdin's projections, Sb1's p orbital along the axis of Vzz holds 1.30 electrons, and the two across it 1.04 each on average; Sb2's p orbital along the axis of Vzz holds 1.31 electrons, and the two across it 1.03 each on average; Sb3's p orbital along the axis of Vzz holds 1.43 electrons, and the two across it 1.31 each on average. These counts move charge from anions to cations, so they compare only between sites with like neighbours, and to about 0.03 electron. In our tests such counts followed large changes of a gradient, but not always those of about 10%.", "The gradient at Pd2 is what is left of large parts that cancel. In our repeats of gradients over 0.3 × 10²¹ V/m² that passed our other checks, our DFT code's and VASP's sizes differed by over a quarter at 3 of 36 sites of Pd and 12 of 55 of Pt.", "At Sr, Mg and Pd2, a coarser mesh of k-points may change the gradient by up to a quarter, or by 0.04 × 10²¹ V/m² where it is small."]}, "run_times": {"this_property": ["Our DFT code, r²SCAN single point with electric field gradients, 2 runs (10 atoms): 15 s (768 k-points) and 28 s (1,620 k-points) on 16 vCPUs (AMD EPYC).", "Our DFT code, r²SCAN single point (10 atoms, 384 k-points): 41 s on 4 vCPUs (AMD EPYC).", "Together these used 14 vCPU-minutes."]}}